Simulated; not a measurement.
{"formula": "Ba2SrAu", "space_group": "Cmcm", "property": "orbital make-up of the electronic states", "method": {"name": "r²SCAN, with Löwdin's projections of the states", "program": "our DFT code", "known_error": "In our tests on 61 crystals, our DFT code and VASP agreed within 0.05 eV on a centre and 1 point on a share nine times in ten, but another choice of orbitals often changes a share by 10 to 60% of itself, and typically moves a centre by 0.1 eV, or by 0.3 for an early metal's d and 0.7 for a metal's p."}, "notes": ["Our DFT code projects the states on free atoms' orbitals, made orthogonal by Löwdin's method, and our own script averages over energy, so counts and shares are approximate.", "A shell's centre is the mean energy of the middle 80% of its filled states, over all its element's atoms, and its marks are the means around their 10% and 90% points. Its count includes its share of the bonds, so a formally empty shell has one too.", "Energies are from the Fermi level, and states are counted down to −12 eV, or −17 for Ba 5p. A shell may have gaps between its marks, so its centre is a mean and needn't be a level. Weight in a distant band can pull a mark far out, and the centre too.", "Densities of states are of both spins, and are converged to about 5%, except beside narrow peaks and in dips. Those at the Fermi level are averaged over about 0.1 eV, so beside a steep edge they take in its tail.", "The rest of the states lies in shells that aren't named, such as most elements' outer s, or in no orbital, as between the atoms. Most metals' empty p shells aren't projected on, so their neighbours' counts and shares take in part of that weight.", "The empty d shells of Ba and Sr are projected on for the shares, and not for the counts.", "The d shells of Ba and Sr are wide enough to take in part of the neighbours' states, so their weight at the Fermi level can be too high.", "These states are calculated without spin–orbit coupling, which would split Au 5d and Ba 5p.", "The remaining notes are on the crystal's structure and ground state.", "r²SCAN can give a metal moments that are too large, or that the real one lacks, and can choose the wrong order."], "caution": "The crystal's structure or ground state is in some doubt; see the notes after the results.", "values": {"filled_shells": {"Ba 5p": {"electrons_per_atom": 6.0, "centre_eV": -14.57, "lower_mark_eV": -14.8, "upper_mark_eV": -14.4}, "Au 5d": {"electrons_per_atom": 9.8, "centre_eV": -4.57, "lower_mark_eV": -4.7, "upper_mark_eV": -4.5}}, "states_at_the_fermi_level_per_eV_per_atom": 0.94, "mean_states_per_eV_per_atom_in_ranges_from_the_fermi_level": {"−1.5 to 0 eV": 0.7, "−0.3 to 0 eV": 0.89, "0 to 0.3 eV": 0.92, "0 to 1.5 eV": 1.36}, "shares_at_the_fermi_level_percent": {"Ba 5d": 57, "Sr 4d": 19, "Au 5d": 1, "the rest": 23}, "states_at_the_fermi_level_per_eV_per_atom_of_its_element": {"Ba 5d": 1.08, "Sr 4d": 0.7, "Au 5d": 0.035}}, "structure": {"cell": {"a": 4.417, "b": 14.663, "c": 11.398}, "sites": [["Ba", "8f", 0, 0.1405, 0.0747], ["Sr", "4c", 0, 0.4054, 0.25], ["Au", "4c", 0, 0.7515, 0.25]], "relaxed_in": "r²SCAN", "starting_structure": "a calculated one from the Alexandria database"}, "ground_state": {"method": "r²SCAN", "program": "our DFT code", "energy_above_hull_meV_per_atom": 24, "magnetic_order": "ferromagnetic", "kind_of_order_is_decided_in_this_method": false}, "notes_on_the_results": {"notes": ["Within 1.5 eV of the Fermi level the density of states, per eV and atom and averaged over about 0.1 eV, is highest (1.69) at +0.85 eV. Within 1.5 eV of the Fermi level it is lowest (0.39) at the lower end of that range.", "The remaining notes are on the crystal's structure and ground state.", "Another structure of this formula, one from Alexandria in space group Pnna, lies 12 meV per atom below the crystal.", "The magnetic order is undecided, since no order with opposed spins was tried."]}, "run_times": {"this_property": ["Our DFT code, r²SCAN single point with density of states, 4 runs (8 atoms, 1,536-point k-mesh for the density of states, spin-polarised): from 2.2 min (243 k-points) to 4.3 min (845 k-points) on 16 vCPUs (AMD EPYC), summing to 12 min.", "Of these, the runs added for the analysis of the shells (methods run: r²SCAN) used 1.8 vCPU-hours.", "Of these, the runs added for the analysis of the Fermi level (methods run: r²SCAN) used 92 vCPU-minutes.", "A calculation may also rest on runs that weren't added for it."]}}